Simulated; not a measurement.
{"formula": "Sc2Ni2In", "space_group": "P4/mbm", "property": "electric field gradients and quadrupole couplings", "method": {"name": "r²SCAN", "program": "our DFT code", "known_error": "In our tests on 74 crystals, 83 quadrupole couplings of various elements lay typically 10% from the measured ones, and within 25% four times in five, though small ones can be far off."}, "notes": ["The gradients are for atoms at rest. Vzz is the tensor's principal value of largest size. A coupling is the size of eQVzz/h, for the isotope's tabulated quadrupole moment Q (Stone, IAEA, INDC(NDS)-0833, 2021).", "Spin–orbit coupling is left out, which can move the gradients at and beside In. In our tests it moved some heavy elements' by next to nothing, and Bi's in Bi₂Se₃ by over half.", "The gradient at Ni is less sure than the known error says. In our repeats of gradients over 0.3 × 10²¹ V/m² that passed our other checks, our DFT code's and VASP's sizes differed by over a quarter at 17 of 48 sites of Ni and 12 of 44 of Ir, against 4% of all others.", "The remaining notes are on the crystal's structure and ground state.", "A real form can lie above another if it is made at high pressure or temperature. DFT can also misrank two forms, as r²SCAN puts rutile above anatase, and hcp Co above bcc."], "caution": "Some of these results are doubtful; see the notes after them.", "values": {"sites": {"Sc": {"Vzz_1e21_V_per_m2": 2.72, "asymmetry": 0.14, "isotope": "45Sc", "quadrupole_coupling_size_MHz": 14.5, "highest_NQR_line_MHz": 3.1}, "Ni": {"Vzz_1e21_V_per_m2": 7.15, "asymmetry": 0.27, "isotope": "61Ni", "quadrupole_coupling_size_MHz": 28.0, "highest_NQR_line_MHz": 14.2}, "In": {"Vzz_1e21_V_per_m2": 13.1, "asymmetry": 0.0, "Vzz_axis": "along c", "isotope": "115In", "quadrupole_coupling_size_MHz": 245, "highest_NQR_line_MHz": 40.9}}}, "structure": {"cell": {"a": 7.143, "c": 3.31}, "sites": [["Sc", "4g", 0.1706, 0.6706, 0], ["Ni", "4h", 0.3773, 0.8773, 0.5], ["In", "2b", 0, 0, 0.5]], "relaxed_in": "r²SCAN", "starting_structure": "a calculated one from the Materials Project"}, "ground_state": {"method": "r²SCAN", "program": "our DFT code", "energy_above_hull_meV_per_atom": 14, "magnetic_order": "none"}, "notes_on_the_results": {"notes": ["By Löwdin's projections, In's p orbital along the axis of Vzz holds 0.76 electrons, and the two across it 1.00 each on average. These counts move charge from anions to cations, so they compare only between sites with like neighbours, and to about 0.03 electron. In our tests such counts followed large changes of a gradient, but not always those of about 10%.", "At Sc and Ni, a coarser mesh of k-points may change the gradient by up to a quarter, or by 0.04 × 10²¹ V/m² where it is small.", "The remaining notes are on the crystal's structure and ground state.", "Another structure of this formula, one built by analogy with a form of Lu₂Ni₂In, in space group Cmmm, lies 9 meV per atom below the crystal."]}, "run_times": {"this_property": ["Our DFT code, r²SCAN single point with electric field gradients (10 atoms, 2,176 k-points): 22 s on 16 vCPUs (AMD EPYC).", "Our DFT code, r²SCAN single point with electric field gradients (10 atoms, 1,100 k-points): 56 s on 4 vCPUs (AMD EPYC).", "Our DFT code, r²SCAN single point (10 atoms, 500 k-points): 38 s on 4 vCPUs (AMD EPYC).", "Together these used 12 vCPU-minutes."]}}